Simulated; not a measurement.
{"formula": "MgIn2(BO3)2", "space_group": "P-1", "property": "band gap under pressure", "method": {"name": "r²SCAN, from cells of slightly less and more volume with the shape and atoms relaxed, at 0 K", "program": "dft", "known_error": "In our tests of r²SCAN on nine mostly stiff crystals without moments, the gap's dE/d ln V was on average 1.0 eV from the measured one and its dE/dP 7 meV per GPa, though a soft crystal's error per GPa can be many times that."}, "notes": ["The remaining notes are on the crystal's structure and ground state.", "The gap in r²SCAN is typically 20 to 30% too narrow, by our tests."], "caution": "Some of these results are doubtful; see the notes after them.", "values": {"gap_slope_with_pressure_meV_per_GPa": null, "gap_slope_with_log_volume_eV": null, "least_direct_gap_slope_with_log_volume_eV": null, "hydrostatic_bulk_modulus_GPa": 77.6}, "structure": {"cell": {"a": 5.047, "b": 5.239, "c": 6.018, "alpha": 65.94, "beta": 75.77, "gamma": 65.25}, "sites": [["Mg", "1a", 0, 0, 0], ["In", "2i", 0.2614, 0.6489, 0.6077], ["B", "2i", 0.2914, 0.2612, 0.216], ["O", "2i", 0.0895, 0.5386, 0.2183], ["O", "2i", 0.1544, 0.0554, 0.2628], ["O", "2i", 0.4127, 0.8261, 0.807]], "relaxed_in": "r²SCAN", "starting_structure": "a calculated one from the Alexandria database"}, "ground_state": {"method": "r²SCAN", "program": "dft", "energy_above_hull_meV_per_atom": 104, "band_gap_eV": 2.77, "magnetic_order": "none"}, "notes_on_the_results": {"notes": ["With 2% less and more volume (steps of 0.02 in ln V), and the shape and atoms relaxed, the pressure changes by +1.59 and −1.52 GPa, which is a bulk modulus of 77.6 GPa. Each 1% of volume changes a by 0.05%, b by 0.27% and c by 0.77%, and the angles too.", "The r²SCAN gap changes by −75 meV when squeezed and by +62 meV when stretched. Those make no single slope. The squeezed side alone gives a dE/d ln V of 3.75 eV and the stretched side 3.08, and neither counts as a result.", "The least direct gap changes by −10 meV when squeezed and by −4 meV when stretched. Those make no single slope. The squeezed side alone gives a dE/d ln V of 0.50 eV and the stretched side −0.18, and neither counts as a result."]}, "run_times": {"this_property": ["r²SCAN relaxation in a fixed cell, 11 runs (11 atoms, 294 k-points): from 10 s (4 steps) to 40 s (5 steps) on 16 vCPUs, summing to 3.5 min.", "r²SCAN single point with band energies, 3 runs (11 atoms, 80 k-points, bands at 126 k-points): 5 to 7 s each on 16 vCPUs, summing to 18 s.", "Together these used 60 vCPU-minutes."]}}